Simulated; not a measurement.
{"formula": "Au3Zn4Ga", "space_group": "P4/mmm", "property": "electric field gradients and quadrupole couplings", "method": {"name": "r²SCAN", "program": "dft", "known_error": "These runs use's own PAW data, which differ from the ground state's."}, "notes": ["The gradients are for atoms at rest. Vzz is the tensor's principal value of largest size. A coupling is the size of eQVzz/h, for the isotope's tabulated quadrupole moment Q (Stone, IAEA, INDC(NDS)-0833, 2021). A site's number counts its element's sites in the structure's order.", "Spin–orbit coupling is left out, which can move the gradients at and beside Au. In our tests it moved some heavy elements' by next to nothing, and Bi's in Bi₂Se₃ by over half."], "caution": "Some of these results are doubtful; see the notes after them.", "values": {"sites": {"Au1": {"Vzz_1e21_V_per_m2": -19.0, "asymmetry": 0.0, "Vzz_axis": "along c (towards a neighbouring Au)", "isotope": "197Au", "quadrupole_coupling_size_MHz": 251, "highest_NQR_line_MHz": 126}, "Au2": {"Vzz_1e21_V_per_m2": -13.8, "asymmetry": 0.0, "Vzz_axis": "along c (along its bonds to Au and Ga)", "isotope": "197Au", "quadrupole_coupling_size_MHz": 183, "highest_NQR_line_MHz": 91.4}, "Zn1": {"Vzz_1e21_V_per_m2": -0.74, "asymmetry": 0.0, "isotope": "67Zn", "quadrupole_coupling_size_MHz": 2.17, "highest_NQR_line_MHz": 0.651}, "Zn2": {"Vzz_1e21_V_per_m2": -3.29, "asymmetry": 0.0, "isotope": "67Zn", "quadrupole_coupling_size_MHz": 9.7, "highest_NQR_line_MHz": 2.91}, "Ga": {"Vzz_1e21_V_per_m2": -6.26, "asymmetry": 0.0, "isotope": "69Ga", "quadrupole_coupling_size_MHz": 25.9, "highest_NQR_line_MHz": 12.9}}}, "structure": {"cell": {"a": 3.367, "c": 11.075}, "sites": [["Au", "1a", 0, 0, 0], ["Au", "2g", 0, 0, 0.2573], ["Zn", "2h", 0.5, 0.5, 0.1271], ["Zn", "2h", 0.5, 0.5, 0.3776], ["Ga", "1b", 0, 0, 0.5]], "relaxed_in": "r²SCAN", "starting_structure": "a calculated one from the Alexandria database"}, "ground_state": {"method": "r²SCAN", "program": "dft", "energy_above_hull_meV_per_atom": 64, "magnetic_order": "none"}, "notes_on_the_results": {"notes": ["By Löwdin's projections in the DFT code, Au1's d orbitals hold 9.78 electrons, and dxy + dx²−y² − (dxz + dyz)/2 − dz² is +0.02, with z along the axis of Vzz; Au2's d orbitals hold 9.75 electrons, and dxy + dx²−y² − (dxz + dyz)/2 − dz² is +0.04, with z along the axis of Vzz. These counts move charge from anions to cations, so they compare only between sites with like neighbours, and to about 0.03 electron. A positive imbalance makes Vzz more positive, but uneven p orbitals, which aren't counted, often outweigh it.", "The gradient at Au1 and Au2 is less sure than the known error says. Those of linear gold(I) were 11 to 38% too small, and those of square-planar gold(III) up to 1.9 mm/s off, most of all where the measured one is near zero.", "At Zn1, Zn2 and Ga, a coarser mesh of k-points may change the gradient by up to a quarter, or by 0.04 × 10²¹ V/m² where it is small."]}, "run_times": {"this_property": ["r²SCAN single point with electric field gradients (8 atoms, 3,240 k-points): 41 s on 4 vCPUs (Intel Xeon).", "r²SCAN single point with electric field gradients on a coarser k-mesh as a check (8 atoms, 1,452 k-points): 22 s on 4 vCPUs (Intel Xeon).", "r²SCAN single point (8 atoms, 726 k-points): 22 s on 4 vCPUs (AMD EPYC).", "Together these used 5.7 vCPU-minutes."]}}